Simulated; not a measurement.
{"formula": "BaCaMnTe3", "space_group": "Cmcm", "property": "magnetic ground state among collinear orders", "method": {"name": "r²SCAN+rVV10", "program": "our DFT code", "known_error": "On insulators without a U in our tests, it told rightly whether a magnet has a net moment or is an antiferromagnet in 124 of 135, missed measured ordered moments by 0.4 μB on average, and gave an order to 9 of 22 that really have none. Its competing phases and elements may have used one too. Put on one zero, their energies agreed within 0.13 meV per atom in nine of ten, but about one magnetic run in fifty ended in another state."}, "notes": ["The moments are spins alone, and a site's is that within a sphere whose radius is about 0.4 of its atom's shortest bond.", "The values with spin–orbit coupling rest on a further run, with no atom moved and the spins started along c. All the others leave it out.", "Without a U, the gap in r²SCAN+rVV10 of a compound with moments on an open d shell can be several times too narrow.", "With spin–orbit coupling a gap in r²SCAN+rVV10 is usually too narrow, so it needn't be nearer the real one than the gap without."], "caution": "Some of these results are doubtful; see the notes after them.", "values": {"magnetic_order": "antiferromagnetic", "kind_of_order_is_decided_in_this_method": true, "net_moment_μB_per_formula_unit": 0.0, "site_moments_μB": {"Mn": [4.28, -4.28]}, "with_spin_orbit": {"sizes_of_spin_moments_μB": {"Mn": 4.28}}, "without_it_on_the_same_k_points": {"sizes_of_spin_moments_μB": {"Mn": 4.28}}, "list_of_orders": [{"order": "the ground state's order (spins opposed in all of the Mn–Mn pairs at 4.57 Å, none at 5.92 Å and half at 7.86 Å)", "energy_meV_per_magnetic_atom": -46}, {"order": "spins opposed in all of the Mn–Mn pairs at 4.57 Å, half at 5.92 Å and half at 7.86 Å", "energy_meV_per_magnetic_atom": -41}, {"order": "spins opposed in all of the Mn–Mn pairs at 4.57 Å, all at 5.92 Å and half at 7.86 Å", "energy_meV_per_magnetic_atom": -37}, {"order": "spins opposed in none of the Mn–Mn pairs at 4.57 Å, all at 5.92 Å and all at 7.86 Å", "energy_meV_per_magnetic_atom": -21}, {"order": "parallel spins", "energy_meV_per_magnetic_atom": 0}]}, "structure": {"cell": {"a": 4.559, "b": 15.016, "c": 11.677}, "sites": [["Ba", "4c", 0, 0.2487, 0.25], ["Ca", "4a", 0, 0, 0], ["Mn", "4c", 0, 0.532, 0.25], ["Te", "4c", 0, 0.9273, 0.25], ["Te", "8f", 0, 0.3604, 0.565]], "relaxed_in": "r²SCAN+rVV10", "starting_structure": "a calculated one from the Open Quantum Materials Database"}, "ground_state": {"method": "r²SCAN+rVV10", "program": "our DFT code", "energy_above_hull_meV_per_atom": 10}, "repeats": [{"of": "relaxation and ground state", "report": ["VASP relaxed BaCaMnTe₃ again in r²SCAN+rVV10, from our DFT code's structure but with its own starting spins, with VASP's own PAW files and energies of the elements. Our DFT code's values are in brackets.", "It has space group Cmcm, with a = 4.563 Å (4.559 Å), b = 15.037 Å (15.016 Å), c = 11.693 Å (11.677 Å), and no atom shifted by more than 0.003 Å within the cell.", "Formation energy: −1.534 eV per atom (−1.535).", "Volume: 33.43 Å³ per atom (33.31).", "Gap: 1.58 eV (1.58).", "Net moment: 0.00 μB per formula unit (0.00).", "Largest site moment: 4.29 μB (4.28).", "Magnetism: antiferromagnetic, with no net moment. Spins are opposed in all of the Mn–Mn pairs at 4.56 Å and in none at 5.93 Å. The spins form alternating (110) layers, 4.4 Å apart. The moments within atomic spheres, whose radii are about 0.4 of each atom's shortest bond and so grow with it, are Mn ±4.29 μB.", "This is the lowest state found from nine collinear starts. On the structure relaxed from parallel spins, rougher runs with fewer k-points give the states these energies in meV per Mn, by the share of Mn–Mn pairs that are opposed: this order (all at 4.58 Å, none at 5.92 Å and half at 7.88 Å), −45; all at 4.58 Å, half at 5.92 Å and half at 7.88 Å, −42; all at 4.58 Å, all at 5.92 Å and half at 7.88 Å, −37; none at 4.58 Å, all at 5.92 Å and all at 7.88 Å, −22; parallel, 0. With each relaxed and with the full k-points, this state lies 47 meV per Mn below parallel spins. The list leaves out further states, from −21 up."], "run_times": {"this_calculation": ["VASP, r²SCAN+rVV10 single point, 5 runs (12 atoms, spin-polarised, light settings): from 6.2 min (12 k-points) to 11 min (24 k-points) on 4 vCPUs, summing to 48 min.", "VASP, r²SCAN+rVV10 single point, 9 runs (spin-polarised): from 5.5 min (12 atoms, 81 k-points) to 29 min (24 atoms, 36 k-points) on 16 vCPUs, summing to 1.8 h.", "The learned potential PET-OMat, finite-difference Hessian to precondition DFT's relaxation, 2 runs: 9 s (24 atoms) and 11 s (12 atoms) on 4 vCPUs.", "VASP, r²SCAN+rVV10 relaxation, 2 runs (spin-polarised): 11 min (12 atoms, 12 k-points, 3 steps) and 29 min (24 atoms, 6 k-points, 4 steps) on 16 vCPUs.", "VASP, r²SCAN+rVV10 single point with band energies (24 atoms, 36 k-points, bands at 89 k-points, spin-polarised): 58 min on 32 vCPUs (AMD EPYC).", "Together these used 75 vCPU-hours."]}}], "notes_on_the_results": {"notes": ["By their coarse meshes of k-points, the list's energies can be several meV off.", "Spins are opposed in all of the Mn–Mn pairs at 4.56 Å and in none at 5.92 Å. The spins form alternating (110) layers, 4.4 Å apart.", "This is the lowest state found from nine collinear starts. The list's distances and energies, per Mn, are from rougher runs with fewer k-points, on the structure relaxed from parallel spins. With the two compared states relaxed and with the full k-points, this state lies 47 meV per Mn below parallel spins. The list leaves out further states, from −21 up.", "The ground state's band edges weren't searched for again with spin–orbit coupling, so its gap with that may be too wide."]}}